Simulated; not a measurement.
{"formula": "Sb2Te2Se", "space_group": "R-3m", "property": "point defect", "of": {"defect": "Se vacancy"}, "method": {"name": "r²SCAN+rVV10 supercell at one k-point, searched from several starting structures in PBEsol, corrected for its size, and set against HSE06's band edges", "program": "VASP 6.6.1, with our DFT code for the band edges and the permittivity, and pydefect 0.10.1 for the correction", "known_error": "Seven anion vacancies' levels were 0.6 eV from measured ones on average; formation energies were 0.5 eV off for Schottky and Frenkel pairs, nearly all in halides, and a like calculation of neutral oxygen vacancies was 0.8 eV off."}, "notes": ["Charges from +2 to 0 were calculated, in a supercell of 50 atoms whose images lie 11.1 Å apart. There, at one mean-value k-point, away from Γ, VASP relaxed seven defect structures with PBEsol, and then, with r²SCAN+rVV10, the best at each charge that the defect held. A relaxation stops, often at its first step in the second functional, once it is predicted to gain under 4 meV more in the first or 8 meV in the second, and that gain is counted. One that runs out of steps may have up to 50 meV left. The size correction (after Kumagai and Oba) uses a static permittivity of 20 to 151 by axis, from our DFT code's perturbation theory with r²SCAN. That functional gives this crystal a direct gap of only 0.21 eV, so the permittivity is a rough one, from a coarse k-mesh that avoids the points of high symmetry.", "The remaining notes are on the crystal's structure and ground state.", "The ground state's two gaps alone don't show whether spin–orbit coupling has inverted the bands.", "Without spin–orbit coupling, a narrow gap in r²SCAN+rVV10 of a compound of Sb, Te, Hg or Tl can be too wide as well as too narrow.", "With spin–orbit coupling a gap in r²SCAN+rVV10 is usually too narrow, unless the bands are inverted, so it needn't be nearer the real one than the gap without."], "caution": "Some of these results are doubtful; see the notes after them.", "structure": {"cell": {"a": 4.199, "c": 30.499}, "sites": [["Sb", "6c", 0, 0, 0.3919], ["Te", "6c", 0, 0, 0.218], ["Se", "3a", 0, 0, 0]], "relaxed_in": "r²SCAN+rVV10", "starting_structure": "a measured one from the Crystallography Open Database"}, "values": {"host_band_gap_eV": 0.35, "stable_charges": null, "transition_levels": [{"charges": "+2/0", "above_valence_band_eV": 0.3, "below_conduction_band_eV": 0.04}], "formation_energy_with_fermi_level_at_valence_band_top_eV": {"+2": 0.83, "0": 1.44}, "formation_energy_with_fermi_level_in_mid_gap_eV": 1.18, "growth_for_these_energies": {"favours_the_defect": "most", "chemical_potentials_from_elements_at_0_K_eV": {"Se": -0.56}, "in_equilibrium_with": ["elemental Sb", "solid Sb₂Te₃ from the Materials Project"]}, "opposite_growth": {"chemical_potentials_from_elements_at_0_K_eV": {"Se": -0.23}, "in_equilibrium_with": ["elemental Te", "solid Sb₂Se₃ from the Materials Project"], "adds_to_formation_energy_eV": 0.33}}, "ground_state": {"method": "r²SCAN+rVV10", "program": "our DFT code", "energy_above_hull_meV_per_atom": 0, "magnetic_order": "none"}, "notes_on_the_results": {"notes": ["Aligned by the mean electrostatic potential, HSE06's valence-band top lies 0.12 eV below r²SCAN+rVV10's, and its conduction-band bottom 0.06 eV above r²SCAN+rVV10's, whose gap is 0.16 eV with the supercell's settings. These values leave out spin–orbit coupling, which narrows the ground state's gap by 0.11 eV. Unless it is said below, a deep level stays put while those edges move, so its depth changes by that edge's shift.", "The level (+2/0) takes more than one electron at once, but there the charge +1 lies 0.04 eV higher by a hydrogen-like estimate, so near that a negative U isn't shown.", "At a charge of +2, its 6 nearest Sb (at first 3.01 Å away) move by under 0.05 Å on average. At a charge of 0, its 6 nearest Sb (at first 3.01 Å away) move by up to 0.1 Å outwards and 0.4 Å inwards.", "No run was made at a negative charge, since the search stops where PBEsol shows no level of the defect's own for more electrons, so such a state isn't ruled out.", "A separate search, for the crystal's doping limits, found this defect lower, with a formation energy at the valence-band top of 1.98 eV at a charge of −2. So which charges are stable isn't settled, nor is any level or energy that this undercuts.", "These numbers aren't settled, and are only for information. The charges that came out stable are +2 and 0.", "The remaining notes are on the crystal's structure and ground state.", "Learned potentials relaxed some other structures of this formula and put them higher, and DFT didn't calculate them, so one may still be lower."]}, "run_times": {"this_property": ["Our DFT code, r²SCAN single point, 2 runs (5 atoms): 6 s (100 k-points) and 8 s (338 k-points) on 4 vCPUs (AMD EPYC).", "Our DFT code, r²SCAN single point with band energies, 4 runs (5 atoms): from 3 s (121 k-points, bands at 4 k-points) to 10 s (169 k-points, bands at 88 k-points) on 4 vCPUs (AMD EPYC), summing to 22 s.", "Our DFT code, HSE06 single point with band energies, 4 runs (5 atoms, 100 k-points): from 37 s (bands at 3 k-points) to 56 s (bands at 4 k-points) on 16 vCPUs (AMD EPYC), summing to 3.1 min.", "Our DFT code, r²SCAN DFPT permittivity and Born charges with their ground state (5 atoms, 64 k-points): 3.5 min on 4 vCPUs (AMD EPYC).", "Our DFT code, r²SCAN DFPT Γ-point phonons with their ground state (5 atoms, 64 k-points): 4.2 min on 4 vCPUs (AMD EPYC).", "pydefect, finite-size charge corrections, 5 runs: 2 to 3 s each on 4 vCPUs (Intel Xeon), summing to 12 s.", "Its runs, timed or not, include those on the perfect crystal, and any on an element, but not those behind its hull of competing phases."]}}